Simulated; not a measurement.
{"material": "amorphous Co₇₇Ta₁₅Cr₈", "nominal_atomic_percent": {"Co": 77.0, "Cr": 8.0, "Ta": 15.0}, "how_its_cells_were_made": "The learned potential PET-OMat-S 1.0 cooled 4 melts of about 100 atoms (starting temperature 1800 to 2000 K) at 14 to 47 K/ps, with its pressure corrected to DFT's, to 45% of their starting temperature, and then to 300 K in a few ps. VASP, in r²SCAN at one k-point, with collinear spin from a ferromagnetic start, then relaxed each glass's atoms and volume at 0 K. So fast a quench leaves more disorder than a real glass has, and the composition may really crystallise or unmix.", "cell": "Number 2 of 4. One cell's values scatter about the glass's.", "atoms_in_the_cell": {"Co": 77, "Cr": 8, "Ta": 15}, "structure": {"method": "A learned potential's quench, relaxed in r²SCAN by VASP.", "cubic_cell_side_angstrom": 10.654, "positions_angstrom": {"Co": [[4.79, 7.66, 9.08], [4.65, 5.9, 4.43], [1.65, 1.32, 3.42], [4.31, 0.61, 7.38], [5.52, 8.28, 4.96], [8.56, 4.49, 5.1], [2.01, 10.01, 5.28], [3.27, 8.23, 0.28], [0.99, 3.92, 10.49], [5.79, 7.35, 0.89], [2.71, 4.67, 1.43], [10.42, 3.1, 8.65], [7.91, 3.69, 9.12], [5.18, 9.56, 0.32], [6.33, 7.15, 3.07], [10.08, 1.69, 2.57], [6.79, 4.74, 3.56], [6.99, 6.05, 9.53], [0.11, 8.57, 8.26], [5.86, 1.62, 5.61], [2.08, 6.19, 10.48], [2.51, 2.26, 1.15], [10.61, 0.37, 8.49], [8.55, 10.56, 3.01], [6.45, 3.92, 6.12], [7.16, 2.35, 0.38], [1.68, 7.93, 6.48], [5.74, 9.88, 8.55], [2.8, 10.61, 0.93], [10.42, 9.54, 6.18], [1.24, 9.68, 10.09], [3.64, 7.1, 2.24], [0.84, 3.5, 2.47], [9.97, 2.71, 4.54], [3.28, 3.55, 9.93], [5.14, 3.32, 4.27], [0.47, 10.3, 1.69], [6.35, 10.18, 6.35], [5.67, 5.32, 7.78], [9.47, 3.18, 0.62], [6.43, 10.45, 3.99], [1.44, 7.92, 1.74], [2.21, 5.77, 3.54], [4.25, 10.28, 4.94], [10.41, 4.19, 6.49], [3.63, 4.41, 5.83], [4.81, 9.19, 2.62], [2.36, 7.8, 8.71], [3.15, 3.46, 3.33], [9.08, 4.07, 2.78], [0.1, 7.54, 10.44], [1.5, 3.57, 4.88], [4.91, 5.23, 2.3], [1.88, 3.58, 7.4], [5.07, 3.12, 1.47], [2.45, 9.63, 3.04], [8.36, 5.27, 7.48], [10.65, 5.24, 4.22], [3.53, 9.86, 9.25], [6.55, 1.57, 8.31], [8.82, 0.68, 0.97], [3.99, 9.0, 6.92], [8.46, 7.08, 0.64], [1.67, 5.75, 5.93], [1.93, 10.07, 7.58], [0.37, 1.42, 0.15], [9.41, 9.51, 10.3], [3.09, 5.42, 8.29], [10.64, 10.29, 4.0], [5.78, 3.67, 9.73], [0.62, 7.8, 4.15], [9.41, 5.22, 9.98], [3.16, 7.88, 4.54], [8.94, 7.31, 8.78], [6.4, 0.64, 1.74], [8.64, 0.62, 5.32], [7.26, 9.06, 1.75]], "Cr": [[7.19, 8.44, 9.88], [8.84, 1.49, 9.39], [7.16, 0.06, 10.18], [9.66, 8.39, 2.24], [3.14, 1.84, 5.56], [8.67, 6.5, 3.4], [7.03, 6.3, 5.4], [4.11, 6.74, 6.66]], "Ta": [[8.19, 8.82, 4.81], [8.39, 2.43, 6.82], [7.36, 4.88, 1.1], [4.3, 1.14, 2.91], [8.44, 9.99, 7.76], [9.72, 6.96, 6.17], [7.44, 2.24, 3.45], [4.54, 5.58, 10.45], [0.52, 1.41, 6.27], [4.74, 1.36, 10.27], [4.45, 3.05, 7.71], [0.01, 5.77, 1.6], [2.09, 1.57, 8.97], [0.53, 5.78, 8.37], [6.68, 7.72, 7.37]]}}, "density": {"method": "The volume that VASP's r²SCAN gave after the learned potential's quench.", "known_error": "Against 31 measured amorphous metals it was 3% high on average, and its root-mean-square error in a change was 9%.", "g_per_cm3": 10.5}}